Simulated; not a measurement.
{"formula": "CuNi2O4", "space_group": "Fd-3m", "property": "relaxed structure and formation energy", "method": {"name": "r²SCAN", "program": "dft", "known_error": "On oxides and halides in our tests, it missed measured formation enthalpies by 0.07 eV per atom and volumes by 1% on average. Its competing phases and elements may have used any of our builds. Put on one zero, their energies agreed within 0.13 meV per atom in nine of ten, but about one magnetic run in fifty ended in another state."}, "notes": ["A learned potential took the relaxation's first steps, and DFT finished it. No distortion of lower symmetry was looked for, except any that an order of spins or orbitals brings, so the crystal may be unstable against one.", "The hull is built from a list of measured and predicted phases of these elements, in the same method. Most of those were relaxed by a learned potential and then loosely by DFT, which in a few left the potential's cell as it was.", "In our tests the cohesive energies of 22 transition metals missed by 0.4 eV per atom on average, and a compound carries its elements' errors in proportion.", "The states at the Fermi level are averaged over about 0.1 eV.", "The formation energy is relative to fcc Cu, ferromagnetic fcc Ni and O₂ molecules.", "Our list of phases has no other structure of this formula, so none was compared.", "The relaxed crystal is itself among the listed phases, one from the Materials Project.", "r²SCAN binds monovalent Cu in oxides too weakly against divalent Cu and the metal, by about 0.1 eV for each Cu atom in our test against measurement. So it makes Cu₂O unstable against CuO and Cu, though the real one is stable.", "Without a U, r²SCAN can turn an insulating oxide or halide with moments into a metal.", "r²SCAN can give a metal moments that are too large, or that the real one lacks, and can choose the wrong order."], "values": {"formation_energy_eV_per_atom": -1.005, "energy_above_hull_meV_per_atom": 0, "cohesive_energy_eV_per_atom": 4.51, "band_gap_eV": 0.0, "states_at_fermi_level_per_eV_per_atom": 0.62, "unenhanced_sommerfeld_coefficient_mJ_per_K2_per_mol_of_atoms": 1.46, "density_g_per_cm3": 6.09, "volume_Å3_per_atom": 9.53, "magnetic_order": "ferrimagnetic", "kind_of_order_is_decided_in_this_method": true, "net_moment_μB_per_formula_unit": 1.0, "dimensions_of_bonding": 3, "is_polar": false, "nearest_neighbours_Å": {"Cu–O": 1.93, "Ni–O": 1.93}, "neighbours": {"Cu": "4 O at 1.93 Å [CuO₄ tetrahedron]", "Ni": "6 O at 1.93 Å [NiO₆ octahedron, angles 84 to 96°]", "O": "1 Cu at 1.93 Å and 3 Ni at 1.93 Å"}, "shortest_distances_of_other_pairs_Å": {"Ni–Ni": 2.87, "Cu–Ni": 3.36, "Cu–Cu": 3.51}, "lowest_mixture_of_other_formulas": [{"formula": "Cu3Ni3O8", "space_group": "R-3m", "share_of_atoms": 0.667, "formation_energy_eV_per_atom": -0.922, "structure_is_by_analogy": true}, {"formula": "Ni3O4", "space_group": "Fd-3m", "share_of_atoms": 0.333, "formation_energy_eV_per_atom": -1.127, "structure_is_by_analogy": true}], "energy_above_that_mixture_meV_per_atom": -15}, "structure": {"origin_choice": 2, "cell": {"a": 8.112}, "sites": [["Cu", "8a", 0.125, 0.125, 0.125], ["Ni", "16d", 0.5, 0.5, 0.5], ["O", "32e", 0.2624, 0.2624, 0.2624]], "relaxed_in": "r²SCAN", "before_relaxation": {"source": "a calculated one from the Materials Project", "space_group": "Fd-3m", "origin_choice": 2, "cell": {"a": 8.26}, "sites": [["Cu", "8a", 0.125, 0.125, 0.125], ["Ni", "16d", 0.5, 0.5, 0.5], ["O", "32e", 0.2594, 0.2594, 0.2594]]}}, "notes_on_the_results": {"notes": ["Through its 4 O, Cu shares corners with 12 Ni. Through its 6 O, Ni shares edges with 6 Ni, and corners with 6 Cu."]}, "run_times": {"relaxation_and_ground_state": ["r²SCAN single point, 2 runs (14 atoms, spin-polarised): 11 s (4×4×4 k-mesh) and 17 s (6×6×6 k-mesh, light settings) on 4 vCPUs (AMD EPYC).", "r²SCAN relaxation (14 atoms, 7×7×7 k-mesh, spin-polarised, 6 steps): 14 s on 4 vCPUs (AMD EPYC 9R45).", "r²SCAN single point, 10 runs: from 5 s (14 atoms, 6×6×6 k-mesh, spin-polarised, light settings) to 68 s (28 atoms, 108 k-points, spin-polarised, light settings) on 4 vCPUs, summing to 4.0 min.", "r²SCAN single point (28 atoms, 108 k-points, spin-polarised, light settings): 20 s on 16 vCPUs (AMD EPYC).", "r²SCAN single point with band energies, 2 runs (14 atoms, 9×9×9 k-mesh, spin-polarised): 20 s (bands at 20 k-points) and 24 s (bands at 72 k-points) on 4 vCPUs.", "r²SCAN single point with band energies (14 atoms, 9×9×9 k-mesh, bands at 5 k-points, spin-polarised): 6 s on 16 vCPUs (AMD EPYC).", "Together these used 29 vCPU-minutes."]}}